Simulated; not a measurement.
{"material": "amorphous HfO₂ on AlGaAs₂", "family": "amorphous insulators on silicon, germanium and other cubic channels", "design": {"channel": "AlGaAs2", "host": "Hf", "guest": null, "share": 0.3, "nitrogen": 0}, "what": "one periodic stack of amorphous HfO₂ and AlGaAs₂(001), with two interfaces", "formula": "Al24Ga24Hf42As40O96", "method": "A stack is periodic, with two abrupt interfaces on AlGaAs₂(001), and has no native oxide, interlayer, hydrogen or fixed charge. Both of the channel's faces end in Al and Ga. The insulator has just enough extra anions to take the electrons of the faces' cut bonds. The channel is an unstrained, ordered cell of eight atoms, and not a random alloy. The insulator was melted and quenched between the faces by the learned potential PET-MAD, with every mass set to 25 u, under restraints that keep the channel whole, its back bonds free of anions, the anions apart and the film unpolarised. Then r²SCAN relaxed it for up to about eight steps at one k-point, with the channel's inner planes held, and lined up the two sides by the potentials at their atoms. The insulator's edges are medians over 6 cells of the glass alone, which PET-MAD quenched and r²SCAN relaxed. They are from PBE0 with 1/ε∞ of exact exchange, in one snapshot of PET-MAD's zero-point and 300 K vibrations. The channel's edges are HSE06's at r²SCAN's lattice, with the valence edge raised as spin–orbit coupling raises r²SCAN's. The code is our DFT code, but for the channel's lattice and spin–orbit shift and the glass's ε∞, which are VASP's.", "check_against_measurements": {"summary": "This method failed its check, against internal photoemission from one group on 12 channels and photoemission from seven groups on silicon. Between channels, a change in the insulator's conduction edge over the channel's valence edge was 0.68 eV off (root mean square), where 0.5 was allowed and predicting no change gives 0.70. A change of insulator was 0.69 eV off for electrons, against 0.64, and 0.87 for holes, against 0.92. Without silica, both were about twice as far off as predicting no change. Against internal photoemission, the conduction edges of insulators other than silica lay 0.5 eV too low on silicon, on average, and 0.5 eV too high on germanium. Barriers for holes were 0.7 eV too high on average, and Al₂O₃'s and HfO₂'s on silicon 0.9 to 2.3 eV too high. Nine of the alloy channels weren't compared, SiGe among them. The channel's gap, which the barrier for electrons subtracts, is unchecked, as are the density, the permittivity and the bonds.", "properties": {}}, "caveats": ["The potential feels no long-range field, and it sets where the ions near the interface end up, and so the interface's dipole. Melting eight pairs again in r²SCAN moved their mean barriers by up to 0.7 eV, and the standard errors leave that out.", "A stack has a gap if r²SCAN gives it over 0.3 eV at its one k-point. The others are averaged in, and the mean is unsound if they are the majority.", "By our own rule, a cell is partly crystallised if its cations' strongest Bragg peak is over half a perfect crystal's. Glassy ones have 0.15 to 0.4 of it, and some lie between.", "The hybrid's gaps of these glasses can miss those of real films by about 2 eV either way. Silica's is 9.9 eV against a measured 8.9 (Afanas'ev and Stesmans, 2000)."], "this_stack": {"electron_barrier_ev": 1.477, "hole_barrier_ev": 3.018, "r2scan_gap_at_one_k_point_ev": 2.026}, "mean_of_all_stacks": {"electron_barrier_ev": 1.353, "hole_barrier_ev": 3.142, "percent_with_a_gap": 100.0}, "partly_crystallised": false, "strongest_bragg_peak_of_the_cations": 0.243, "mean_atom_of_the_channel_faces": {"bonds_to_insulator_anions": 2.062, "bonds_to_insulator_cations": 0.062, "bonds_along_the_face": 0.0, "share_with_under_four_bonds": 0.0}, "largest_force_left_ev_angstrom": 0.128, "quench_ps": 13.8, "structure_from_learned_potential": {"lattice_angstrom": [[11.347, 0.0, 0.0], [0.0, 11.347, 0.0], [0.0, 0.0, 30.252]], "sites_fractional": [["Al", 0.0228, 0.0228, 0.4656], ["Ga", 0.2402, 0.2379, 0.4634], ["Al", 0.0393, 0.5398, 0.477], ["Ga", 0.2389, 0.7373, 0.4656], ["Al", 0.5174, 0.021, 0.4778], ["Ga", 0.7249, 0.2323, 0.4684], ["Al", 0.5126, 0.5211, 0.4647], ["Ga", 0.7173, 0.7231, 0.4682], ["As", 0.1228, 0.3861, 0.4254], ["As", 0.3818, 0.1193, 0.4239], ["As", 0.1209, 0.8734, 0.4209], ["As", 0.3746, 0.6286, 0.4185], ["As", 0.6227, 0.3756, 0.4214], ["As", 0.8716, 0.1263, 0.4225], ["As", 0.6169, 0.8775, 0.426], ["As", 0.8786, 0.6229, 0.4279], ["Al", 0.9979, 0.2533, 0.3767], ["Ga", 0.2504, 0.997, 0.3757], ["Al", 0.9951, 0.7492, 0.3758], ["Ga", 0.2516, 0.4997, 0.3747], ["Al", 0.4996, 0.2507, 0.3753], ["Ga", 0.7499, 0.9976, 0.3764], ["Al", 0.4995, 0.7541, 0.3748], ["Ga", 0.7533, 0.4974, 0.3766], ["As", 0.1246, 0.125, 0.3282], ["As", 0.3754, 0.375, 0.3282], ["As", 0.1246, 0.625, 0.3282], ["As", 0.3754, 0.875, 0.3282], ["As", 0.6246, 0.125, 0.3282], ["As", 0.8754, 0.375, 0.3282], ["As", 0.6246, 0.625, 0.3282], ["As", 0.8754, 0.875, 0.3282], ["Al", 0.0, 0.0, 0.2813], ["Ga", 0.25, 0.25, 0.2813], ["Al", 0.0, 0.5, 0.2813], ["Ga", 0.25, 0.75, 0.2813], ["Al", 0.5, 0.0, 0.2813], ["Ga", 0.75, 0.25, 0.2813], ["Al", 0.5, 0.5, 0.2813], ["Ga", 0.75, 0.75, 0.2813], ["As", 0.1246, 0.375, 0.2344], ["As", 0.3754, 0.125, 0.2344], ["As", 0.1246, 0.875, 0.2344], ["As", 0.3754, 0.625, 0.2344], ["As", 0.6246, 0.375, 0.2344], ["As", 0.8754, 0.125, 0.2344], ["As", 0.6246, 0.875, 0.2344], ["As", 0.8754, 0.625, 0.2344], ["Al", 0.0, 0.25, 0.1875], ["Ga", 0.25, 0.0, 0.1875], ["Al", 0.0, 0.75, 0.1875], ["Ga", 0.25, 0.5, 0.1875], ["Al", 0.5, 0.25, 0.1875], ["Ga", 0.75, 0.0, 0.1875], ["Al", 0.5, 0.75, 0.1875], ["Ga", 0.75, 0.5, 0.1875], ["As", 0.1246, 0.125, 0.1407], ["As", 0.3754, 0.375, 0.1407], ["As", 0.1246, 0.625, 0.1407], ["As", 0.3754, 0.875, 0.1407], ["As", 0.6246, 0.125, 0.1407], ["As", 0.8754, 0.375, 0.1407], ["As", 0.6246, 0.625, 0.1407], ["As", 0.8754, 0.875, 0.1407], ["Al", 0.0058, 0.9964, 0.0953], ["Ga", 0.2579, 0.2431, 0.0945], ["Al", 0.9993, 0.5022, 0.094], ["Ga", 0.2442, 0.7556, 0.0901], ["Al", 0.5075, 0.9921, 0.0917], ["Ga", 0.7479, 0.2474, 0.0914], ["Al", 0.4991, 0.4982, 0.0923], ["Ga", 0.7581, 0.7427, 0.0921], ["As", 0.1197, 0.3652, 0.0531], ["As", 0.3871, 0.1221, 0.0452], ["As", 0.111, 0.8754, 0.0447], ["As", 0.3723, 0.6165, 0.0425], ["As", 0.6207, 0.3719, 0.0421], ["As", 0.877, 0.1116, 0.0462], ["As", 0.6257, 0.8531, 0.0431], ["As", 0.8954, 0.6302, 0.0411], ["Al", 0.0177, 0.2252, 0.0041], ["Ga", 0.2314, 0.0178, 0.004], ["Al", 0.9978, 0.7338, 0.9709], ["Ga", 0.2492, 0.4693, 0.0022], ["Al", 0.4685, 0.2721, 0.9934], ["Ga", 0.791, 0.9455, 0.0045], ["Al", 0.5222, 0.7052, 0.992], ["Ga", 0.748, 0.5144, 0.0034], ["O", 0.9819, 0.6393, 0.9224], ["O", 0.9946, 0.3065, 0.9564], ["O", 0.1683, 0.2057, 0.6208], ["O", 0.143, 0.15, 0.981], ["O", 0.4746, 0.4993, 0.7406], ["O", 0.0322, 0.7954, 0.6845], ["O", 0.8097, 0.4823, 0.9454], ["Hf", 0.6257, 0.6459, 0.565], ["O", 0.2912, 0.4445, 0.6962], ["O", 0.3563, 0.1751, 0.6977], ["O", 0.9245, 0.6288, 0.8018], ["Hf", 0.8114, 0.8951, 0.9023], ["Hf", 0.6325, 0.3806, 0.617], ["O", 0.8121, 0.2703, 0.8109], ["O", 0.2652, 0.4789, 0.58], ["O", 0.4972, 0.7675, 0.581], ["Hf", 0.3557, 0.5058, 0.6368], ["O", 0.9988, 0.4966, 0.5305], ["O", 0.5437, 0.1669, 0.8589], ["Hf", 0.4462, 0.8404, 0.754], ["O", 0.9719, 0.6783, 0.598], ["Hf", 0.8661, 0.7393, 0.6436], ["Hf", 0.4006, 0.3737, 0.5538], ["O", 0.7024, 0.0761, 0.7035], ["O", 0.6974, 0.0785, 0.7844], ["O", 0.1504, 0.9491, 0.6493], ["Hf", 0.2972, 0.6059, 0.7336], ["O", 0.9984, 0.2448, 0.5669], ["Hf", 0.7349, 0.2364, 0.7516], ["Hf", 0.526, 0.1197, 0.6809], ["O", 0.7945, 0.7412, 0.7482], ["O", 0.8189, 0.8988, 0.6826], ["O", 0.9028, 0.0381, 0.8762], ["O", 0.9359, 0.0991, 0.6471], ["O", 0.3604, 0.8896, 0.6346], ["O", 0.1151, 0.6068, 0.7346], ["Hf", 0.6355, 0.5646, 0.7262], ["Hf", 0.9902, 0.4606, 0.9198], ["Hf", 0.0513, 0.5116, 0.68], ["Hf", 0.5702, 0.1109, 0.5714], ["Hf", 0.2805, 0.7989, 0.9347], ["O", 0.6351, 0.613, 0.9718], ["O", 0.4745, 0.9936, 0.5338], ["O", 0.1518, 0.7326, 0.9686], ["O", 0.5072, 0.5203, 0.584], ["Hf", 0.9802, 0.9477, 0.8217], ["O", 0.0273, 0.4472, 0.6164], ["Hf", 0.3807, 0.3244, 0.7422], ["Hf", 0.7662, 0.038, 0.6398], ["O", 0.0973, 0.5167, 0.8615], ["Hf", 0.0613, 0.2255, 0.7539], ["O", 0.7769, 0.2209, 0.9024], ["O", 0.5541, 0.2496, 0.728], ["O", 0.4678, 0.3484, 0.8065], ["O", 0.2764, 0.2591, 0.5273], ["O", 0.7418, 0.7749, 0.5277], ["Hf", 0.0114, 0.9803, 0.6887], ["Hf", 0.4624, 0.3242, 0.8753], ["Hf", 0.9932, 0.2681, 0.6358], ["O", 0.7238, 0.7401, 0.8853], ["O", 0.5583, 0.4791, 0.8805], ["O", 0.034, 0.3771, 0.7923], ["O", 0.1245, 0.1275, 0.4859], ["O", 0.2872, 0.7877, 0.7185], ["O", 0.2409, 0.0199, 0.5732], ["Hf", 0.7551, 0.9271, 0.7475], ["O", 0.7656, 0.5497, 0.8471], ["Hf", 0.0734, 0.6933, 0.8594], ["O", 0.143, 0.6382, 0.5011], ["O", 0.1763, 0.6032, 0.6462], ["O", 0.236, 0.2666, 0.7771], ["Hf", 0.1985, 0.3842, 0.8335], ["O", 0.441, 0.7463, 0.947], ["Hf", 0.4517, 0.5317, 0.8131], ["O", 0.6423, 0.1911, 0.6334], ["O", 0.8926, 0.2003, 0.7304], ["Hf", 0.8765, 0.3901, 0.5585], ["Hf", 0.9817, 0.7293, 0.748], ["Hf", 0.1496, 0.1571, 0.5528], ["O", 0.5693, 0.7295, 0.7091], ["O", 0.4319, 0.1105, 0.6188], ["O", 0.7517, 0.4314, 0.7545], ["O", 0.4168, 0.9694, 0.796], ["O", 0.5543, 0.2822, 0.5589], ["O", 0.6941, 0.7167, 0.6245], ["Hf", 0.8276, 0.9214, 0.5461], ["Hf", 0.7486, 0.7081, 0.8155], ["O", 0.3369, 0.3394, 0.9766], ["Hf", 0.8718, 0.4473, 0.8072], ["O", 0.5295, 0.2441, 0.9407], ["O", 0.803, 0.3141, 0.5103], ["O", 0.6094, 0.616, 0.794], ["O", 0.8842, 0.8447, 0.9641], ["Hf", 0.5685, 0.0181, 0.8222], ["O", 0.2845, 0.4852, 0.7831], ["O", 0.6399, 0.4802, 0.6695], ["O", 0.0878, 0.2809, 0.8792], ["O", 0.825, 0.3211, 0.6194], ["O", 0.2206, 0.7486, 0.5844], ["O", 0.8751, 0.8969, 0.6061], ["O", 0.9651, 0.9645, 0.5136], ["O", 0.0184, 0.1214, 0.8086], ["O", 0.8171, 0.8826, 0.8172], ["O", 0.7324, 0.0044, 0.9518], ["Hf", 0.1151, 0.5961, 0.5745], ["O", 0.3877, 0.687, 0.7846], ["O", 0.2259, 0.7546, 0.8751], ["O", 0.9738, 0.8337, 0.877], ["O", 0.6144, 0.859, 0.785], ["O", 0.4474, 0.3571, 0.6302], ["O", 0.4199, 0.4409, 0.4974], ["O", 0.3913, 0.6654, 0.66], ["O", 0.0489, 0.3412, 0.6953], ["Hf", 0.6473, 0.1268, 0.9152], ["O", 0.3012, 0.2609, 0.8836], ["Hf", 0.1902, 0.2776, 0.9359], ["Hf", 0.6923, 0.5678, 0.907], ["Hf", 0.5256, 0.8101, 0.6494], ["O", 0.3433, 0.4694, 0.862], ["O", 0.6492, 0.9699, 0.8776], ["O", 0.9048, 0.6051, 0.6894], ["Hf", 0.2227, 0.7836, 0.6537], ["Hf", 0.3492, 0.8721, 0.5618], ["O", 0.493, 0.948, 0.7022], ["O", 0.9445, 0.9312, 0.7515], ["O", 0.1224, 0.0996, 0.7116], ["O", 0.8996, 0.3941, 0.8702], ["O", 0.075, 0.7995, 0.8007], ["O", 0.7454, 0.0634, 0.5696], ["O", 0.6081, 0.9607, 0.6268], ["O", 0.1644, 0.4532, 0.9471], ["O", 0.6245, 0.1223, 0.4954], ["Hf", 0.9183, 0.2146, 0.8616], ["O", 0.6067, 0.6166, 0.4951], ["Hf", 0.2714, 0.0827, 0.6467], ["O", 0.327, 0.8273, 0.5014], ["O", 0.7329, 0.4965, 0.5748], ["O", 0.2806, 0.9645, 0.9499]]}, "structure_after_r2scan": {"lattice_angstrom": [[11.347, 0.0, 0.0], [0.0, 11.347, 0.0], [0.0, 0.0, 30.252]], "sites_fractional": [["Al", 0.0255, 0.0275, 0.4661], ["Ga", 0.2452, 0.2451, 0.4643], ["Al", 0.0388, 0.5427, 0.4765], ["Ga", 0.2402, 0.7391, 0.4654], ["Al", 0.5186, 0.0234, 0.4775], ["Ga", 0.7251, 0.2357, 0.469], ["Al", 0.5136, 0.5228, 0.4671], ["Ga", 0.7203, 0.7289, 0.4693], ["As", 0.1246, 0.3889, 0.4257], ["As", 0.383, 0.1232, 0.4243], ["As", 0.12, 0.8746, 0.4218], ["As", 0.3757, 0.6281, 0.4194], ["As", 0.6226, 0.3783, 0.4222], ["As", 0.8703, 0.1259, 0.4235], ["As", 0.6176, 0.8786, 0.4261], ["As", 0.8776, 0.6255, 0.428], ["Al", 0.999, 0.2537, 0.3773], ["Ga", 0.2514, 0.9988, 0.3761], ["Al", 0.9953, 0.7498, 0.3758], ["Ga", 0.2525, 0.5006, 0.3746], ["Al", 0.5008, 0.2526, 0.3753], ["Ga", 0.7497, 0.9979, 0.3762], ["Al", 0.4996, 0.754, 0.3751], ["Ga", 0.7534, 0.4984, 0.3766], ["As", 0.1246, 0.125, 0.3282], ["As", 0.3754, 0.375, 0.3282], ["As", 0.1246, 0.625, 0.3282], ["As", 0.3754, 0.875, 0.3282], ["As", 0.6246, 0.125, 0.3282], ["As", 0.8754, 0.375, 0.3282], ["As", 0.6246, 0.625, 0.3282], ["As", 0.8754, 0.875, 0.3282], ["Al", 0.0, 0.0, 0.2813], ["Ga", 0.25, 0.25, 0.2813], ["Al", 0.0, 0.5, 0.2813], ["Ga", 0.25, 0.75, 0.2813], ["Al", 0.5, 0.0, 0.2813], ["Ga", 0.75, 0.25, 0.2813], ["Al", 0.5, 0.5, 0.2813], ["Ga", 0.75, 0.75, 0.2813], ["As", 0.1246, 0.375, 0.2344], ["As", 0.3754, 0.125, 0.2344], ["As", 0.1246, 0.875, 0.2344], ["As", 0.3754, 0.625, 0.2344], ["As", 0.6246, 0.375, 0.2344], ["As", 0.8754, 0.125, 0.2344], ["As", 0.6246, 0.875, 0.2344], ["As", 0.8754, 0.625, 0.2344], ["Al", 0.0, 0.25, 0.1875], ["Ga", 0.25, 0.0, 0.1875], ["Al", 0.0, 0.75, 0.1875], ["Ga", 0.25, 0.5, 0.1875], ["Al", 0.5, 0.25, 0.1875], ["Ga", 0.75, 0.0, 0.1875], ["Al", 0.5, 0.75, 0.1875], ["Ga", 0.75, 0.5, 0.1875], ["As", 0.1246, 0.125, 0.1407], ["As", 0.3754, 0.375, 0.1407], ["As", 0.1246, 0.625, 0.1407], ["As", 0.3754, 0.875, 0.1407], ["As", 0.6246, 0.125, 0.1407], ["As", 0.8754, 0.375, 0.1407], ["As", 0.6246, 0.625, 0.1407], ["As", 0.8754, 0.875, 0.1407], ["Al", 0.0038, 0.9984, 0.095], ["Ga", 0.2568, 0.2442, 0.0945], ["Al", 0.9976, 0.5033, 0.0938], ["Ga", 0.2431, 0.7564, 0.0905], ["Al", 0.5053, 0.9944, 0.0915], ["Ga", 0.7462, 0.249, 0.092], ["Al", 0.4979, 0.4991, 0.0921], ["Ga", 0.7562, 0.7442, 0.0922], ["As", 0.118, 0.3661, 0.0533], ["As", 0.3841, 0.1237, 0.0442], ["As", 0.1093, 0.8753, 0.0447], ["As", 0.3685, 0.6179, 0.0429], ["As", 0.6189, 0.3724, 0.0419], ["As", 0.8731, 0.1136, 0.0466], ["As", 0.6232, 0.8552, 0.0433], ["As", 0.8925, 0.632, 0.0408], ["Al", 0.0133, 0.228, 0.0047], ["Ga", 0.2264, 0.0197, 0.0037], ["Al", 0.9959, 0.7372, 0.9721], ["Ga", 0.244, 0.4729, 0.0018], ["Al", 0.4646, 0.2766, 0.9936], ["Ga", 0.7884, 0.9479, 0.0044], ["Al", 0.517, 0.7093, 0.9929], ["Ga", 0.7431, 0.5172, 0.0033], ["O", 0.9792, 0.6422, 0.9236], ["O", 0.9893, 0.3088, 0.9569], ["O", 0.162, 0.2007, 0.618], ["O", 0.1376, 0.1518, 0.9816], ["O", 0.4746, 0.4997, 0.7428], ["O", 0.0292, 0.7967, 0.6848], ["O", 0.8034, 0.4874, 0.9449], ["Hf", 0.6255, 0.6493, 0.5655], ["O", 0.2989, 0.4488, 0.6965], ["O", 0.3533, 0.1749, 0.6956], ["O", 0.9195, 0.629, 0.8011], ["Hf", 0.8075, 0.8991, 0.9025], ["Hf", 0.6319, 0.3838, 0.616], ["O", 0.8057, 0.2722, 0.8114], ["O", 0.2653, 0.4851, 0.5796], ["O", 0.4992, 0.7735, 0.5803], ["Hf", 0.358, 0.513, 0.636], ["O", 0.9979, 0.5017, 0.5301], ["O", 0.5383, 0.1688, 0.8592], ["Hf", 0.4429, 0.8417, 0.7543], ["O", 0.9752, 0.6802, 0.5996], ["Hf", 0.8662, 0.7426, 0.6437], ["Hf", 0.3935, 0.3683, 0.555], ["O", 0.7006, 0.0802, 0.7034], ["O", 0.692, 0.0808, 0.7841], ["O", 0.1502, 0.9513, 0.6501], ["Hf", 0.2918, 0.6056, 0.735], ["O", 0.995, 0.2489, 0.5656], ["Hf", 0.7305, 0.2406, 0.7519], ["Hf", 0.5239, 0.1207, 0.6798], ["O", 0.7911, 0.7441, 0.7484], ["O", 0.8161, 0.9021, 0.6823], ["O", 0.9036, 0.0386, 0.8764], ["O", 0.9346, 0.1032, 0.6479], ["O", 0.3598, 0.8953, 0.6341], ["O", 0.1103, 0.6069, 0.7343], ["Hf", 0.6334, 0.566, 0.7267], ["Hf", 0.9834, 0.4633, 0.9205], ["Hf", 0.0469, 0.5161, 0.6782], ["Hf", 0.5724, 0.1137, 0.5704], ["Hf", 0.2765, 0.8013, 0.9345], ["O", 0.6286, 0.6153, 0.973], ["O", 0.4746, 0.9971, 0.5333], ["O", 0.1506, 0.7338, 0.9691], ["O", 0.5088, 0.5276, 0.5858], ["Hf", 0.9775, 0.9493, 0.8215], ["O", 0.0271, 0.4497, 0.6153], ["Hf", 0.3793, 0.3254, 0.7422], ["Hf", 0.7652, 0.0423, 0.6402], ["O", 0.0915, 0.5178, 0.8617], ["Hf", 0.0567, 0.2302, 0.7535], ["O", 0.7726, 0.2177, 0.9013], ["O", 0.5492, 0.2504, 0.7278], ["O", 0.4614, 0.3487, 0.8069], ["O", 0.2691, 0.2561, 0.5288], ["O", 0.7537, 0.7869, 0.5271], ["Hf", 0.0098, 0.9825, 0.6889], ["Hf", 0.4575, 0.3262, 0.8763], ["Hf", 0.9947, 0.2702, 0.6346], ["O", 0.7156, 0.7459, 0.8858], ["O", 0.5538, 0.4845, 0.8792], ["O", 0.028, 0.3787, 0.7935], ["O", 0.1289, 0.1342, 0.4814], ["O", 0.2861, 0.7869, 0.7181], ["O", 0.2401, 0.0194, 0.5719], ["Hf", 0.7507, 0.9297, 0.7475], ["O", 0.7672, 0.5557, 0.8498], ["Hf", 0.0678, 0.6943, 0.8598], ["O", 0.1426, 0.6413, 0.5008], ["O", 0.1793, 0.6046, 0.6473], ["O", 0.2314, 0.2706, 0.7766], ["Hf", 0.1938, 0.3857, 0.834], ["O", 0.4377, 0.7523, 0.9477], ["Hf", 0.4506, 0.5329, 0.8139], ["O", 0.6413, 0.1953, 0.6331], ["O", 0.8876, 0.2102, 0.7301], ["Hf", 0.8766, 0.3948, 0.5585], ["Hf", 0.9782, 0.7306, 0.748], ["Hf", 0.1349, 0.1455, 0.5496], ["O", 0.5668, 0.7306, 0.7092], ["O", 0.4329, 0.1142, 0.6167], ["O", 0.747, 0.4346, 0.7554], ["O", 0.4128, 0.97, 0.7963], ["O", 0.5539, 0.2856, 0.5585], ["O", 0.6936, 0.7214, 0.6247], ["Hf", 0.8405, 0.9319, 0.5465], ["Hf", 0.7466, 0.712, 0.8162], ["O", 0.3326, 0.3435, 0.9771], ["Hf", 0.8661, 0.4491, 0.8088], ["O", 0.526, 0.2511, 0.9406], ["O", 0.8023, 0.3208, 0.5101], ["O", 0.6092, 0.6178, 0.795], ["O", 0.882, 0.8481, 0.9645], ["Hf", 0.5644, 0.0207, 0.8223], ["O", 0.279, 0.4893, 0.7844], ["O", 0.6317, 0.4789, 0.6702], ["O", 0.0845, 0.2809, 0.8795], ["O", 0.8244, 0.3239, 0.619], ["O", 0.2211, 0.7512, 0.5841], ["O", 0.8786, 0.9003, 0.6062], ["O", 0.9887, 0.9949, 0.5216], ["O", 0.0111, 0.1244, 0.8077], ["O", 0.8137, 0.8872, 0.8171], ["O", 0.7274, 0.0071, 0.9522], ["Hf", 0.1169, 0.599, 0.5733], ["O", 0.3869, 0.6881, 0.7849], ["O", 0.219, 0.7571, 0.8753], ["O", 0.9656, 0.8324, 0.8763], ["O", 0.6112, 0.8611, 0.7856], ["O", 0.4406, 0.3595, 0.6268], ["O", 0.4214, 0.442, 0.4998], ["O", 0.3935, 0.6746, 0.6568], ["O", 0.0491, 0.3459, 0.6943], ["Hf", 0.6414, 0.129, 0.9155], ["O", 0.2978, 0.2622, 0.885], ["Hf", 0.1851, 0.2799, 0.9366], ["Hf", 0.6845, 0.575, 0.9076], ["Hf", 0.5263, 0.8134, 0.6493], ["O", 0.3388, 0.47, 0.8627], ["O", 0.6472, 0.9744, 0.8773], ["O", 0.8997, 0.6074, 0.689], ["Hf", 0.2237, 0.7862, 0.6531], ["Hf", 0.3509, 0.874, 0.5611], ["O", 0.4934, 0.9486, 0.7023], ["O", 0.9398, 0.9331, 0.7515], ["O", 0.1154, 0.0994, 0.7143], ["O", 0.8956, 0.393, 0.8709], ["O", 0.0708, 0.7995, 0.8007], ["O", 0.7486, 0.0656, 0.5694], ["O", 0.6067, 0.9675, 0.6269], ["O", 0.1581, 0.4559, 0.9472], ["O", 0.6258, 0.1242, 0.4957], ["Hf", 0.9159, 0.215, 0.8611], ["O", 0.6091, 0.622, 0.496], ["Hf", 0.2727, 0.0829, 0.643], ["O", 0.3292, 0.8277, 0.5011], ["O", 0.7331, 0.501, 0.5754], ["O", 0.2732, 0.9669, 0.9491]]}, "definitions": "The barrier for holes is the channel's valence edge less the insulator's, and that for electrons is the insulator's conduction edge less the channel's. By our own rule, the glass's valence edge passes over one filled level for every 20 anions, which in oxides usually puts it 0.2 to 0.7 eV under the highest, and with nitrogen can put it further. Its conduction edge passes over up to as many empty levels that are spread over fewer than ten atoms.", "run_times": ["r²SCAN and HSE06 on the channel's crystal in our DFT code (8 atoms): 41 s on 16 vCPUs (AMD EPYC).", "melt, quench and vibrations of the glass with PET-MAD, 6 runs (99 atoms): 858 to 1,550 s each on 4 vCPUs (AMD EPYC, Intel Xeon).", "r²SCAN relaxation of the glass in our DFT code, 6 runs (99 atoms): 121 to 575 s each on 16 vCPUs (AMD EPYC, Intel Xeon).", "levels of the glass in our DFT code, once with HSE06 and twice with dielectric-dependent PBE0, 6 runs (99 atoms): 457 to 883 s each on 16 vCPUs (AMD EPYC, Intel Xeon).", "melt and quench of the insulator on the channel with PET-MAD, 10 runs (226 atoms): 554 to 1,288 s each on 16 vCPUs (AMD EPYC, Intel Xeon).", "r²SCAN relaxation of the stack in our DFT code, 10 runs (226 atoms): 260 to 471 s each on 16 vCPUs (AMD EPYC, Intel Xeon)."]}